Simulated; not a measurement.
{"formula": "La5O2NS4", "space_group": "C2/m", "property": "doping limits", "method": {"name": "r²SCAN supercells of the charged native defects, at one k-point, corrected for their size, and set against HSE06's band edges", "program": "VASP 6.6.1, with our DFT code for the band edges and the permittivity, and pydefect 0.10.1 for the correction", "known_error": "Where two crystals' limits differed by 0.75 eV or more, the one with the lower value had reached the higher measured carrier density in 26 of 26 p-type pairs, mostly against three oxides, and 36 of 47 n-type ones, and in wide gaps the limits can be too hopeful by 0.7 eV or more."}, "notes": ["A limit is the Fermi level at which the first of these native defects costs nothing, and says nothing of whether a dopant dissolves or is shallow.", "The remaining notes are on the crystal's structure and ground state.", "The gap in r²SCAN is typically 20 to 30% too narrow, by our tests."], "values": {"host_band_gap_eV": 2.27, "p_type_limit_above_valence_band_eV": 1.54, "n_type_limit_below_conduction_band_eV": 0.13, "growth_for_these_limits": "the best for each doping"}, "structure": {"cell": {"a": 15.784, "b": 4.097, "c": 16.79, "beta": 101.04}, "sites": [["La", "4i", 0.0165, 0, 0.1673], ["La", "4i", 0.0778, 0, 0.5933], ["La", "4i", 0.2667, 0, 0.2064], ["La", "4i", 0.3592, 0, 0.5859], ["La", "4i", 0.3756, 0, 0.9755], ["O", "4i", 0.1379, 0, 0.0964], ["O", "4i", 0.4966, 0, 0.0857], ["N", "4i", 0.0728, 0, 0.4504], ["S", "4i", 0.1785, 0, 0.9005], ["S", "4i", 0.2869, 0, 0.4058], ["S", "4i", 0.3424, 0, 0.7567], ["S", "4i", 0.453, 0, 0.2836]], "relaxed_in": "r²SCAN", "starting_structure": "a calculated one from the Materials Project"}, "ground_state": {"method": "r²SCAN", "program": "our DFT code", "energy_above_hull_meV_per_atom": 3, "magnetic_order": "none"}, "notes_on_the_results": {"notes": ["The limits are from vacancies of La, O, N and S; interstitial La, O, N and S; the antisites O on N, O on La, N on La, S on N, S on La, La on O, La on N, La on S, N on O and N on S. Of the sites of La and S, only three each were calculated. Net charges are in brackets, with any spin. With its electrons paired, each is taken at its usual charges, or, if it has none, at growing charges of both signs, up to one that is too great for it, and beyond 4 only as far as its ions' full charges lead. Unpaired electrons are tried where one of those states has a level for them. A listed state needn't be the defect's stable one anywhere in the gap, and at a high charge may include carriers that the host traps beside it. The supercell has 72 atoms, and its images lie 10.0 Å apart. There, at one mean-value k-point, away from Γ, VASP relaxed 231 defect structures with PBEsol, and then, with r²SCAN, each defect's best at each charge that it held. A relaxation stops, often at its first step in the second functional, once it is predicted to gain under 4 meV more in the first or 8 meV in the second, and that gain is counted. One that runs out of steps may have up to 50 meV left. The size correction (after Kumagai and Oba) uses a static permittivity of 19 to 21 by axis.", "Aligned by the mean electrostatic potential, HSE06's valence-band top lies 0.40 eV below r²SCAN's, and its conduction-band bottom 0.16 eV above r²SCAN's, whose gap is 1.71 eV with the supercell's settings. The chemical potentials are bounded by the crystal's competing phases, calculated in our DFT code with r²SCAN at 0 K, and by N₂ and O₂ at 1000 K and 1 bar, with free energies from CODATA and the NIST-JANAF tables. Any lower form of its own formula is ignored. These energies put the crystal 3 meV per atom above its competing phases of other formulas, which is within the functional's error, so it is taken as level with them, which narrows the chemical potentials' range or fixes them.", "p-type limit: 1.54 eV, counted from the valence-band top into the gap. With the Fermi level there, O on N (+) costs nothing. This is with chemical potentials, counted from the elements at 0 K, of −2.46 eV for La, −4.86 eV for O, −1.03 eV for N and −2.67 eV for S, in equilibrium with N₂ gas at 1000 K and 1 bar, solid La₃NS₃ from the Materials Project, solid La₂O₂S from the Materials Project and solid La₄N₂S₃ from the Materials Project.", "In that growth, with the Fermi level at the valence-band top, the formation energies, in the order in which the donors would pin it, are −1.54 eV for O on N (+), −2.72 eV for the N vacancy (3+), −1.81 eV for the O vacancy (2+), −1.76 eV for the S vacancy (2+), −1.67 eV for the N vacancy (2+, spin 1/2), −0.51 eV for S on N (+), −0.48 eV for the O vacancy (+, spin 1/2), −0.37 eV for the S vacancy (+, spin 1/2), −0.64 eV for interstitial La (3+), −0.65 eV for La on N (5+, spin 1/2), −0.64 eV for La on S (5+), −0.53 eV for La on N (6+), 0.00 eV for La on N (4+), 0.03 eV for interstitial N (3+), 0.09 eV for interstitial N (2+, spin 1/2), 0.21 eV for La on S (4+, spin 1/2), 1.01 eV for La on O (5+), 0.25 eV for the N vacancy (+, spin 1), 1.52 eV for La on N (3+, spin 1/2), 1.68 eV for La on S (3+), 2.29 eV for La on O (4+, spin 1/2), 1.19 eV for interstitial La (2+, spin 1/2), 0.87 eV for interstitial N (+, spin 1), 3.05 eV for La on O (3+), 2.71 eV for N on La (2+), 3.27 eV for La on N (2+, spin 1), 3.32 eV for La on S (2+, spin 1/2), 4.42 eV for La on O (2+, spin 1/2), 3.89 eV for S on La (+), 4.99 eV for La on S (+), 5.22 eV for La on N (+, spin 1/2), 6.02 eV for La on O (+) and 8.39 eV for O on La (+). Where a defect costs more at a greater charge, by these energies it never takes that charge with the Fermi level in the gap. O on N (+) has 4 La at 2.38 to 2.51 Å, where N had 4 La at 2.35 to 2.44 Å.", "n-type limit: 0.13 eV, counted from the conduction-band bottom into the gap. With the Fermi level there, N on O (−) costs nothing. By HSE06's edges that is too near the edge to tell whether n-type doping is hindered. This is with chemical potentials, counted from the elements at 0 K, of −1.95 eV for La, −5.24 eV for O, −1.79 eV for N and −2.92 eV for S, in equilibrium with solid La₃NS₃ from the Materials Project, solid La₂O₂S from the Materials Project, solid LaS from the Materials Project and solid La₂OS₂ from the Materials Project.", "In that growth, with the Fermi level at the conduction-band bottom, the formation energies, in the order in which the acceptors would pin it, are −0.13 eV for N on O (−), 0.60 eV for interstitial O (2−), 0.34 eV for N on S (−), 1.27 eV for the La vacancy (3−), 1.49 eV for interstitial N (3−), 3.11 eV for O on La (5−), 1.84 eV for interstitial S (2−), 2.01 eV for interstitial N (2−, spin 1/2), 5.15 eV for S on La (5−), 5.30 eV for N on La (4−), 5.35 eV for S on La (4−, spin 1/2), 4.64 eV for S on La (3−), 1.83 eV for interstitial N (−), 5.52 eV for O on La (3−), 5.78 eV for N on La (3−, spin 1/2), 5.51 eV for S on La (2−, spin 1/2), 2.83 eV for interstitial S (−, spin 1/2), 6.17 eV for N on La (2−), 7.37 eV for O on La (2−, spin 1/2), 5.02 eV for S on La (−), 5.81 eV for N on La (−, spin 1/2), 6.66 eV for La on O (−), 7.27 eV for La on S (−) and 8.92 eV for O on La (−). Where a defect costs more at a greater charge, by these energies it never takes that charge with the Fermi level in the gap. N on O (−) has 4 La at 2.35 to 2.39 Å and 1 O at 2.97 Å, where O had 4 La at 2.39 to 2.45 Å and 1 O at 2.90 Å.", "O on La (3+), O on La (2+), N on La (4+), N on La (3+), S on La (3+) and S on La (2+) are left out, since each doesn't hold that charge here, and takes electrons from the valence band or from distant atoms. The N vacancy (3−), the N vacancy (−), the N vacancy (2−), the S vacancy (2−), the S vacancy (−), N on La (6−), N on La (5−), La on O (3−), La on O (2−), La on N (2−), La on N (−), La on S (3−) and La on S (2−) are left out, since each doesn't hold that charge here, and gives electrons to the conduction band or to distant atoms. Whether a defect holds a charge was tested only in PBEsol or r²SCAN, so a state that is left out might be held with the Fermi level between r²SCAN's band edge and HSE06's. The n-type limit lies beyond r²SCAN's own band edge, so such a state could pin the Fermi level sooner. One of the runs for each of interstitial N (+, spin 1), interstitial N (3+), O on La (3+), S on La (3+), La on S (5+), O on La (−), N on La (6−) and S on La (5−) gave no usable energy, so a cheaper form may have been missed. A hole or an electron in a wide orbital that is made of a band's own states is taken to move with that band's edge from r²SCAN to HSE06. The formation energies above include that change, which is 0.16 eV for interstitial La (2+, spin 1/2), 0.16 eV for La on O (4+, spin 1/2), 0.33 eV for N on La (2−) and 0.33 eV for La on S (−)."]}, "run_times": {"this_property": ["Our DFT code, r²SCAN single point (24 atoms, 24 k-points): 19 s on 4 vCPUs (Intel Xeon).", "Our DFT code, HSE06 single point with band energies (24 atoms, 24 k-points, bands at 3 k-points): 4.4 min on 32 vCPUs (Intel Xeon).", "Our DFT code, r²SCAN single point with band energies (24 atoms, 40 k-points, bands at 4 k-points): 13 s on 16 vCPUs (Intel Xeon).", "Our DFT code, r²SCAN DFPT Γ-point phonons, permittivity and Born charges with their ground state (24 atoms, 40 k-points, 160-point k-mesh for the field's response in a reduced basis): 66 min on 16 vCPUs (AMD EPYC).", "pydefect, finite-size charge corrections, 284 runs: 1 to 3 s each on 4 vCPUs, summing to 8.0 min.", "Its runs, timed or not, include those on the perfect crystal, and any on an element, but not those behind its hull of competing phases."]}}